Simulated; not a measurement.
{"formula": "MoFe4Pt5", "space_group": "P4/mmm", "property": "plasma frequency and Fermi velocity", "method": {"name": "r²SCAN", "program": "The DFT code and BoltzTraP2 26.3.1", "known_error": "In our tests on 28 metals, its plasma frequencies missed the measured ones by 13% in the median and were mostly too high, most of all in the magnets Fe and FeSn, at 1.7 and 2.6 times the measured."}, "notes": ["BoltzTraP2 interpolated the bands from 610 irreducible k-points. The sums over the Fermi surface are at 300 K, without spin–orbit coupling. The plasma frequency is Drude's, unscreened. All electrons are taken to have one mean free path λ, which isn't calculated. Correlations that make electrons heavier are left out.", "These are the figures of the magnetic order that is given, and can change much with that order.", "The remaining notes are on the crystal's structure and ground state.", "r²SCAN puts the magnetic metals Cr, Fe and Co too low in energy beside many of their compounds, so one that has been made can seem unstable, most of all where that element is among its competing phases.", "r²SCAN can give a metal moments that are too large, or that the real one lacks, and can choose the wrong order."], "caution": "The crystal's structure or ground state is in some doubt; see the notes after the results.", "values": {"plasma_frequency_eV": 4.82, "rms_fermi_velocity_1e5_m_per_s": 4.66, "resistivity_times_mean_free_path_1e-16_ohm_m2": 10.7, "lowest_plasma_frequency_eV": 2.44, "highest_plasma_frequency_eV": 5.65, "resistivity_times_mean_free_path_along_best_axis_1e-16_ohm_m2": 7.76, "resistivity_times_mean_free_path_along_worst_axis_1e-16_ohm_m2": 43.2}, "structure": {"cell": {"a": 2.73, "c": 18.994}, "sites": [["Mo", "1a", 0, 0, 0], ["Fe", "2g", 0, 0, 0.2058], ["Fe", "2g", 0, 0, 0.4019], ["Pt", "1d", 0.5, 0.5, 0.5], ["Pt", "2h", 0.5, 0.5, 0.1048], ["Pt", "2h", 0.5, 0.5, 0.3037]], "relaxed_in": "r²SCAN", "starting_structure": "a calculated one from the Alexandria database"}, "ground_state": {"method": "r²SCAN", "program": "dft", "energy_above_hull_meV_per_atom": 9, "magnetic_order": "antiferromagnetic", "kind_of_order_is_decided_in_this_method": false}, "notes_on_the_results": {"notes": ["The plasma frequency is 5.65 eV in the ab plane and 2.44 along c, with a root mean square of 4.82. On their own k-mesh, these sums have 0.58 states per eV and atom at the Fermi level.", "The resistivity times λ is 7.76 × 10⁻¹⁶ Ω m² in the ab plane and 43.2 along c, with a harmonic mean of 10.7.", "The remaining notes are on the crystal's structure and ground state.", "The magnetic order is undecided, since the lowest states are too close to rank with confidence."]}, "run_times": {"this_property": ["r²SCAN single point with band energies, 13 runs (20 atoms, 338 k-points, spin-polarised): from 46 s (bands at 49 k-points) to 85 s (bands at 203 k-points) on 16 vCPUs (AMD EPYC), summing to 16 min.", "BoltzTraP2, band interpolation and Boltzmann transport, 4 runs (20 atoms, 56 bands): from 10 s (49 irreducible k-points) to 28 s (610 irreducible k-points) on 4 vCPUs (AMD EPYC), summing to 65 s.", "Together these used 4.2 vCPU-hours."]}}